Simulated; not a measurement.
{"formula": "K2AgI4", "space_group": "P2_1/m", "property": "electric field gradients and quadrupole couplings", "method": {"name": "r²SCAN+rVV10", "program": "dft", "known_error": "In our tests on 74 crystals, 83 quadrupole couplings of various elements lay typically 10% from the measured ones, and within 25% four times in five, though small ones can be far off."}, "notes": ["The gradients are for atoms at rest. Vzz is the tensor's principal value of largest size. A coupling is the size of eQVzz/h, for the isotope's tabulated quadrupole moment Q (Stone, IAEA, INDC(NDS)-0833, 2021). A site's number counts its element's sites in the structure's order.", "Spin–orbit coupling is left out, which can move the gradients at and beside I. In our tests it moved some heavy elements' by next to nothing, and Bi's in Bi₂Se₃ by over half."], "caution": "Some of these results are doubtful; see the notes after them.", "structure": {"cell": {"a": 8.38, "b": 6.675, "c": 9.998, "beta": 107.41}, "sites": [["K", "2e", 0.2288, 0.25, 0.4337], ["K", "2e", 0.2338, 0.25, 0.9323], ["Ag", "2e", 0.7831, 0.25, 0.8217], ["I", "2e", 0.9225, 0.25, 0.1076], ["I", "2e", 0.9168, 0.25, 0.6023], ["I", "4f", 0.4898, 0.5066, 0.7474]], "relaxed_in": "r²SCAN+rVV10", "starting_structure": "a calculated one from the Alexandria database"}, "values": {"sites": {"K1": {"Vzz_1e21_V_per_m2": -0.69, "asymmetry": 0.34, "isotope": "39K", "quadrupole_coupling_size_MHz": 1.01, "highest_NQR_line_MHz": 0.516}, "K2": {"Vzz_1e21_V_per_m2": -0.34, "asymmetry": 0.6, "isotope": "39K", "quadrupole_coupling_size_MHz": 0.499, "highest_NQR_line_MHz": 0.264}, "Ag": {"Vzz_1e21_V_per_m2": -9.9, "asymmetry": 0.78}, "I1": {"Vzz_1e21_V_per_m2": 25.5, "asymmetry": 0.04, "Vzz_axis": "towards a neighbouring Ag", "isotope": "127I", "quadrupole_coupling_size_MHz": 423, "highest_NQR_line_MHz": 127}, "I2": {"Vzz_1e21_V_per_m2": 26.5, "asymmetry": 0.02, "Vzz_axis": "towards a neighbouring Ag", "isotope": "127I", "quadrupole_coupling_size_MHz": 440, "highest_NQR_line_MHz": 132}, "I3": {"Vzz_1e21_V_per_m2": 66.0, "asymmetry": 0.18, "Vzz_axis": "towards a neighbouring I", "isotope": "127I", "quadrupole_coupling_size_MHz": 1098, "highest_NQR_line_MHz": 327}}}, "ground_state": {"method": "r²SCAN+rVV10", "program": "dft", "energy_above_hull_meV_per_atom": 36, "magnetic_order": "none"}, "notes_on_the_results": {"notes": ["By Löwdin's projections, I1's p orbital along the axis of Vzz holds 1.78 electrons, and the two across it 1.93 each on average; I2's p orbital along the axis of Vzz holds 1.78 electrons, and the two across it 1.93 each on average; I3's p orbital along the axis of Vzz holds 1.49 electrons, and the two across it 1.92 each on average. These counts move charge from anions to cations, so they compare only between sites with like neighbours, and to about 0.03 electron. In our tests such counts followed large changes of a gradient, but not always those of about 10%.", "At K1, K2 and Ag, a coarser mesh of k-points may change the gradient by up to a quarter, or by 0.04 × 10²¹ V/m² where it is small.", "The remaining notes are on the crystal's structure and ground state.", "By the formula's charges, there are holes on its Ag or its anions, which r²SCAN+rVV10 may spread too far. So the real crystal may have moments or a gap, as most other salts with such holes do in our calculations."]}, "run_times": {"this_property": ["r²SCAN+rVV10 single point with electric field gradients, 2 runs (14 atoms): 22 s (160 k-points) and 34 s (360 k-points) on 16 vCPUs (AMD EPYC).", "r²SCAN+rVV10 single point (14 atoms, 160 k-points): 63 s on 16 vCPUs (Intel Xeon).", "Together these used 32 vCPU-minutes."]}}